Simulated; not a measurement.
{"formula": "BiTaO4", "space_group": "Pnna", "property": "point defect", "of": {"defect": "Pb on Bi's site"}, "method": {"name": "DD-RSH-CAM supercell at one k-point, with the atoms held where r²SCAN left them after a search in PBEsol, and corrected for its size", "program": "VASP 6.6.1, with our DFT code for the band gap and the permittivities, and pydefect 0.10.1 for the correction", "known_error": "Four deep acceptors' levels were 0.4 to 1.2 eV deeper than measured."}, "notes": ["Charges from +1 to −1 were calculated, in a supercell of 96 atoms whose images lie 11.3 Å apart. There, at one mean-value k-point, away from Γ, VASP relaxed nine defect structures with PBEsol, and then, with r²SCAN, the best at each charge that the defect held. A relaxation stops, often at its first step in the second functional, once it is predicted to gain under 4 meV more in the first or 8 meV in the second, and that gain is counted. One that runs out of steps may have up to 50 meV left. The size correction (after Kumagai and Oba) uses a static permittivity of 30 to 112 by axis.", "Spin–orbit coupling is left out, and could move a level in the 6p shell of Pb by half an eV or more, though hardly one in its 6s shell.", "Only the nearest neighbours are listed, so longer bonds may be left out.", "The remaining notes are on the crystal's structure and ground state.", "With spin–orbit coupling a gap in r²SCAN is usually too narrow, so it needn't be nearer the real one than the gap without."], "caution": "Some of these results are doubtful; see the notes after them.", "values": {"host_band_gap_eV": 5.22, "stable_charges": null, "transition_levels": [{"charges": "+1/-1", "above_valence_band_eV": null, "below_conduction_band_eV": null}]}, "structure": {"cell": {"a": 5.66, "b": 11.801, "c": 4.985}, "sites": [["Bi", "4c", 0.25, 0, 0.2209], ["Ta", "4d", 0.6361, 0.25, 0.25], ["O", "8e", 0.0849, 0.0977, 0.9123], ["O", "8e", 0.1435, 0.6959, 0.0058]], "relaxed_in": "r²SCAN", "starting_structure": "a measured one from the Crystallography Open Database"}, "ground_state": {"method": "r²SCAN", "program": "our DFT code", "energy_above_hull_meV_per_atom": 0, "magnetic_order": "none"}, "notes_on_the_results": {"notes": ["VASP then ran DD-RSH-CAM on four of the defect's structures and on the perfect cell, with the atoms held. Those are the states that were stable in r²SCAN or might become so, and the hybrid hasn't tested any other charge. The valence-band top is the perfect cell's highest level, moved by r²SCAN's step from its k-point to the true top, and the gap of 5.2 eV is DD-RSH-CAM's by our DFT code. These values leave out spin–orbit coupling, which narrows the ground state's gap by 0.27 eV. DD-RSH-CAM's share of exact exchange falls from 100% at short range to 19% at long range, which is the inverse of the crystal's electronic permittivity, and is half way between at 0.4 Å. Where a band edge is made of d levels whose shell isn't full, DD-RSH-CAM's gap can be far too wide: by 1 to 3 eV in the monoxides from MnO to NiO (Liu et al., 2020, J. Phys.: Condens. Matter 32, 015502). In our tests it is 0.7 eV too wide in TiO₂, whose shell is empty, and in LiCoO₂, whose cobalt has no moment, it is 6.5 eV where HSE06 gives 4.2.", "The study in r²SCAN has these doubts. At a charge of +1, but for the move of the valence-band top to HSE06's, holes are bound hardly more deeply than in the perfect crystal, if at all, and may lie on the host. So that charge isn't counted. Whether a charge more positive than −1 is stable isn't known, since that turns on an energy that this method can't give. The hybrid ran only on its structures, so a level beside a charge of +1 isn't settled here either.", "As the Fermi level rises through the gap, the defect's charge seems to go from +1 to −1. (+1/−1) isn't settled, and came out 1.35 eV above the valence-band top and 3.87 eV below the conduction-band bottom. It takes more than one electron at once (negative U), and there the charge 0 lies 0.17 eV higher.", "Counting from the valence-band top, the study from r²SCAN's energies, in HSE06's gap of 4.5 eV, has (+1/−1) at 0.98 eV. That puts (+1/−1) 3.47 eV below HSE06's conduction-band bottom. Not all of that study's levels are settled.", "At a charge of −1, it has 6 O at 2.29 to 2.76 Å, where Bi had 6 O at 2.14 to 2.75 Å. At a charge of +1, it has 6 O at 2.16 to 2.37 Å, where Bi had 4 O at 2.14 to 2.32 Å.", "At a charge of 0, DD-RSH-CAM leaves a force of 0.9 eV/Å, net of any in the perfect cell, on an atom of a localised state that misses being stable by 0.17 eV, so that state might gain up to some tenths of an eV by relaxing.", "The remaining notes are on the crystal's structure and ground state.", "Without spin–orbit coupling, a wide gap in r²SCAN of an oxide of Bi is typically within about 10% of the measured edge of absorption."]}, "run_times": {"this_property": ["Our DFT code, r²SCAN DFPT permittivity and Born charges with their ground state (24 atoms, 24 k-points, further k-points of its own for the field's response): 31 s on 16 vCPUs (AMD EPYC).", "Our DFT code, RPA@r²SCAN dielectric matrix at one q-point with its ground state (24 atoms, 2 k-points, 1,389 empty bands, 150 eV screening cutoff): 46 s on 16 vCPUs (AMD EPYC).", "Our DFT code, DD-RSH-CAM single point (24 atoms, 18 k-points): 67 s on 16 vCPUs (AMD EPYC).", "Our DFT code, DD-RSH-CAM's screened stand-in single point with band energies (24 atoms, 18 k-points, bands at 3 k-points): 1.9 min on 16 vCPUs (AMD EPYC).", "Our DFT code, r²SCAN single point (24 atoms, 24 k-points): 12 s on 4 vCPUs (AMD EPYC).", "Our DFT code, HSE06 single point with band energies (24 atoms, 18 k-points, bands at 3 k-points): 68 s on 16 vCPUs (AMD EPYC).", "Our DFT code, r²SCAN single point with band energies (24 atoms, 64 k-points, bands at 4 k-points): 22 s on 4 vCPUs (AMD EPYC).", "Our DFT code, r²SCAN DFPT Γ-point phonons, permittivity and Born charges with their ground state (24 atoms, 24 k-points, further k-points of its own for the field's response): 68 s on 16 vCPUs (AMD EPYC).", "Our DFT code, r²SCAN DFPT Γ-point phonons with their ground state (24 atoms, 120 k-points): 2.3 min on 16 vCPUs (AMD EPYC).", "pydefect, finite-size charge corrections, 17 runs: 2 to 3 s each on 4 vCPUs, summing to 41 s.", "Its runs, timed or not, include those on the perfect crystal, and the semilocal search for the defect's structures."]}}